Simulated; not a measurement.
{"formula": "CaIr3Sn2", "space_group": "P6/mmm", "property": "plasma frequency and Fermi velocity", "method": {"name": "r²SCAN", "program": "The DFT code and BoltzTraP2 26.3.1", "known_error": "In our tests on 28 metals, its plasma frequencies missed the measured ones by 13% in the median and were mostly too high, most of all in the magnets Fe and FeSn, at 1.7 and 2.6 times the measured."}, "notes": ["BoltzTraP2 interpolated the bands from 360 irreducible k-points. The sums over the Fermi surface are at 300 K, without spin–orbit coupling. The plasma frequency is Drude's, unscreened. All electrons are taken to have one mean free path λ, which isn't calculated. Correlations that make electrons heavier are left out."], "values": {"plasma_frequency_eV": 5.08, "rms_fermi_velocity_1e5_m_per_s": 6.43, "resistivity_times_mean_free_path_1e-16_ohm_m2": 14.2, "lowest_plasma_frequency_eV": 2.69, "highest_plasma_frequency_eV": 7.94, "resistivity_times_mean_free_path_along_best_axis_1e-16_ohm_m2": 6.37, "resistivity_times_mean_free_path_along_worst_axis_1e-16_ohm_m2": 36.4}, "structure": {"cell": {"a": 5.769, "c": 4.117}, "sites": [["Ca", "1a", 0, 0, 0], ["Ir", "3g", 0.5, 0, 0.5], ["Sn", "2c", "1/3", "2/3", 0]], "relaxed_in": "r²SCAN", "starting_structure": "a calculated one from the Alexandria database"}, "ground_state": {"method": "r²SCAN", "program": "dft", "energy_above_hull_meV_per_atom": 141, "magnetic_order": "none"}, "notes_on_the_results": {"notes": ["The plasma frequency is 2.69 eV in the ab plane and 7.94 along c, with a root mean square of 5.08. On their own k-mesh, these sums have 0.47 states per eV and atom at the Fermi level.", "The resistivity times λ is 36.4 × 10⁻¹⁶ Ω m² in the ab plane and 6.37 along c, with a harmonic mean of 14.2."]}, "run_times": {"this_property": ["r²SCAN single point with band energies, 2 runs (6 atoms, 490 k-points): 17 s (bands at 60 k-points) and 19 s (bands at 171 k-points) on 4 vCPUs (Intel Xeon).", "r²SCAN single point with band energies, 3 runs (6 atoms, 490 k-points): from 7 s (bands at 360 k-points) to 11 s (bands at 320 k-points) on 16 vCPUs (Intel Xeon), summing to 27 s.", "BoltzTraP2, band interpolation and Boltzmann transport, 3 runs (6 atoms, 6 bands): from 8 s (60 irreducible k-points) to 10 s (171 irreducible k-points) on 4 vCPUs (Intel Xeon), summing to 27 s.", "Together these used 11 vCPU-minutes."]}}